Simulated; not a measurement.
{"formula": "MgCr2O4", "space_group": "Cmcm", "property": "the elastic constants, and the bulk, shear and Young's moduli", "method": {"name": "small strains, starting from the crystal as relaxed in LDA", "program": "our DFT code", "run_in": "LDA", "as_run": ["Our DFT code strained the relaxed crystal, in LDA."], "in_general": "The cell is strained slightly along each independent direction, its atoms are relaxed, and the elastic constants are read from the stresses, in the ground state's own method and magnetic order. The moduli are Hill's means for a dense polycrystal at 0 K. They say how a perfect crystal gives at first, and nothing of when it yields or breaks. Our DFT code, VASP or ABINIT gives the forces and stresses, and our own scripts fit the constants to them. Outside our DFT code they also relax the atoms, and they correct VASP's stress for its cutoff."}, "notes": ["Our DFT code strained the relaxed crystal, in LDA."], "values": {"bulk_modulus_in_GPa": 220, "shear_modulus_in_GPa": 112, "Young's_modulus_in_GPa": 287}, "structure": {"cell": {"a": 2.733, "b": 9.409, "c": 9.56}, "sites": [["Mg", "4c", 0, 0.1138, 0.25], ["Cr", "8f", 0, 0.3663, 0.0722], ["O", "4a", 0, 0, 0], ["O", "4c", 0, 0.4588, 0.25], ["O", "8f", 0, 0.2743, 0.6153]], "relaxed_in": "LDA", "starting_structure": "a calculated one from the Materials Project"}, "notes_on_the_results": {"notes": ["Elastic constants in GPa (atoms relaxed under strains of about 1%, x along a and y in the plane of a and b, averaged over magnetic domains): C₁₁ = 372, C₁₂ = 143, C₁₃ = 91.6, C₂₂ = 391, C₂₃ = 169, C₃₃ = 418, C₄₄ = 126, C₅₅ = 61.0, C₆₆ = 145.", "A polycrystal, by Hill's mean: bulk modulus 220 GPa, shear modulus 112 GPa, Young's modulus 287 GPa, Poisson's ratio 0.28."]}, "run_times": {"this_calculation": ["Our DFT code, LDA relaxation in a fixed cell for the elastic constants, 9 runs (28 atoms, 240 k-points, spin-polarised): from 23 s (1 step) to 92 s (5 steps) on 16 vCPUs, summing to 8.6 min."]}}